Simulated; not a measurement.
{"material": "Ag(111) on Pb-ended PbTiO₃(100) (tetragonal perovskite structure)", "family": "metal films on oxides and halides", "design": {"metal": "Ag(111)", "substrate": "PbTiO3(100):Pb"}, "interface": "Ag(111) on Pb-ended PbTiO₃(100) (tetragonal perovskite structure)", "metal_structure": "fcc", "model": "A clean film on a clean face, at 0 K. It is strained to a common cell with at least six of its atoms to a layer, and never to a smaller one or a multiple of that, even where the two lattices match, so it usually meets the face at many different sites. The work of adhesion is the work to part them, or twice the metal's surface energy if that is less. The contact angle follows from it by the Young–Dupré equation.", "method": "r²SCAN+rVV10 with PAW at 450 eV, in the DFT code. The learned potential PET-MAD searched for the face's reconstruction and the film's placing, and DFT relaxed the lowest that it found, with the ceramic's lower half held and the film's outer layers rigid. There is no dipole correction. Each material's crystal and surface energy, and an insulator's band edges, were calculated once beforehand, and aren't among this design's timed runs.", "check_against_measurements": {"summary": "The work of adhesion was compared with published wetting, mostly read at second hand (Harding 1970, Ogino 1973, Li 1992, Gladkikh 2015, and others). Nearly all is of liquid drops, whose works were divided by 0.78, the median ratio of the liquids' measured tensions to the calculated surface energies. On 46 pairs, changes were 0.73 J/m² off, against 0.84 for predicting none, but changes of substrate alone were no better than predicting none, and Fe, Co and Ni on silica came out about 1 J/m² too low. So the least change is supported only for a change of metal. A single contact angle, fitted to all pairs, does better, at 0.60. Pairs that reacted in the laboratory were left out, though some are allowed here, such as Ti on MgO. The angle was not scored, and the height and the barrier are unchecked. Three pairs that were found later, on Y₂O₃ and BaTiO₃, were missed by 0.4 to 0.6 J/m², and leave those figures nearly as they are. Only 16 of the listed crystals were compared, so the rest are unchecked, as are films of Sb, Bi and compounds.", "properties": {"work of adhesion": {"bar": "missed, with an error in a change of 0.73 J/m² where at most 0.45 was allowed, and 73% of signs right where 80% were needed", "least_change_taken_as_resolved": "0.8 J/m²"}}, "failed": {"a work of adhesion's change between two substrates": "an error in a change of 0.68 J/m², against a bar of 0.45 and 0.60 for predicting no change"}}, "warnings": ["This face's ending names its highest atoms, or an ionic crystal's highest cation, which needn't make up its whole outer plane.", "There is no Hubbard U, and no spin unless the metal is a magnet, so electrons that pass to the oxide's cations are poorly described.", "There is no spin–orbit coupling, which weakens the bonds of metallic bismuth, and lowers the conduction edge of a compound of lead or bismuth."], "work_of_adhesion_J_per_m2": 0.66, "work_to_part_J_per_m2": 0.66, "work_to_part_before_sides_relax_J_per_m2": 0.69, "work_to_part_by_PET_MAD_J_per_m2": 0.31, "given_back_as_sides_relax_J_per_m2": {"film": 0.01, "ceramic": 0.02}, "contact_angle_degrees": 118, "metal_surface_energy_J_per_m2": 1.24, "ceramic_surface_energy_mean_of_both_faces_J_per_m2": 1.07, "first_layer_above_highest_ceramic_atom_angstrom": 2.83, "first_layer_to_nearest_ceramic_atom": {"Ag–Ti": {"least_angstrom": 4.63, "mean_angstrom": 5.01, "film_atoms": 9, "film_atoms_near_the_least": 4, "near_means_within_angstrom": 0.35}, "Ag–O": {"least_angstrom": 2.75, "mean_angstrom": 3.28, "film_atoms": 9, "film_atoms_near_the_least": 2, "near_means_within_angstrom": 0.35}, "Ag–Pb": {"least_angstrom": 2.97, "mean_angstrom": 3.29, "film_atoms": 9, "film_atoms_near_the_least": 5, "near_means_within_angstrom": 0.35}}, "in_the_top_angstrom_of_a_cell_of_the_bare_face": "1 Pb and 1 O", "area_angstrom2": 65.3, "film_principal_strains": [0.035, -0.0249], "angle_as_laid_between_film_shortest_in_plane_bond_and_face_shortest_repeat_degrees": 28.5, "k_mesh": [4, 3, 1], "electron_barrier_with_HSE06_edges_eV": 1.45, "ceramic_HSE06_gap_on_its_mesh_eV": 2.93, "barrier_range_over_the_middle_atoms_eV": 0.2, "barrier_definition": "The bulk's HSE06 conduction edge, lined up on the electrostatic potential at the slab's middle atoms, less the slab's r²SCAN+rVV10 Fermi level. The range is the span of those atoms' line-ups. That span is between single sites of a thin, relaxed slab, and isn't the mean's error. In 173 test designs the innermost atoms alone moved the mean by at most about 0.25 eV.", "bulk_HSE06_and_r2SCAN_edges_seconds_on_16_CPUs": 9, "crystals": ["PbTiO₃ is indexed in P4mm, with a = 3.874 Å, c = 4.215 Å, as DFT relaxed it. It started from the Crystallography Open Database's entry 2107521, which PET-MAD relaxed first."], "structure_relaxed_by_PET_MAD": {"cell_angstrom": [[0.0, 8.43, 0.0], [-7.749, -4.215, 0.0], [0.0, 0.0, 30.74]], "elements": ["Ti", "Ti", "Ti", "Ti", "O", "O", "O", "O", "O", "O", "O", "O", "Pb", "Pb", "Pb", "Pb", "O", "O", "O", "O", "Ti", "Ti", "Ti", "Ti", "O", "O", "O", "O", "O", "O", "O", "O", "Pb", "Pb", "Pb", "Pb", "O", "O", "O", "O", "Ti", "Ti", "Ti", "Ti", "O", "O", "O", "O", "O", "O", "O", "O", "Pb", "Pb", "Pb", "Pb", "O", "O", "O", "O", "Ag", "Ag", "Ag", "Ag", "Ag", "Ag", "Ag", "Ag", "Ag", "Ag", "Ag", "Ag", "Ag", "Ag", "Ag", "Ag", "Ag", "Ag", "Ag", "Ag", "Ag", "Ag", "Ag", "Ag", "Ag", "Ag", "Ag", "Ag", "Ag", "Ag", "Ag", "Ag", "Ag", "Ag", "Ag", "Ag"], "positions_angstrom": [[-1.937, 1.942, 5.698], [-1.937, 6.157, 5.698], [-5.812, -2.273, 5.698], [-5.812, 1.942, 5.698], [-1.938, 3.693, 5.649], [-1.938, -0.522, 5.649], [-5.812, -0.522, 5.649], [-5.812, 3.693, 5.649], [-3.875, 1.622, 5.5], [-3.875, 5.837, 5.5], [-0.0, 1.622, 5.5], [-0.0, 5.837, 5.5], [-3.874, -0.057, 7.38], [-3.874, 4.158, 7.38], [0.0, 8.373, 7.38], [0.0, 4.158, 7.38], [-1.938, 1.634, 7.504], [-1.938, 5.849, 7.504], [-5.812, -2.581, 7.504], [-5.812, 1.634, 7.504], [-1.937, 1.966, 9.474], [-1.937, 6.181, 9.474], [-5.812, -2.249, 9.474], [-5.812, 1.966, 9.474], [-1.937, 3.73, 9.474], [-1.937, -0.485, 9.474], [-5.812, -0.485, 9.474], [-5.812, 3.73, 9.474], [-3.874, 1.606, 9.474], [-3.874, 5.821, 9.474], [0.0, 1.606, 9.474], [0.0, 5.821, 9.474], [-3.879, 0.04, 11.368], [-3.872, 4.257, 11.368], [-0.001, 0.049, 11.369], [-0.0, 4.251, 11.368], [-1.933, 1.607, 11.397], [-1.937, 5.817, 11.39], [-5.819, -2.605, 11.398], [-5.814, 1.602, 11.391], [-1.945, 1.97, 13.406], [-1.936, 6.208, 13.385], [-5.807, -2.251, 13.414], [-5.815, 1.999, 13.382], [-1.945, 3.739, 13.398], [-1.936, -0.453, 13.384], [-5.805, -0.48, 13.411], [-5.81, 3.765, 13.379], [-3.884, 1.592, 13.349], [-3.867, 5.809, 13.354], [-7.75, -2.622, 13.395], [-7.748, 1.592, 13.344], [-3.922, 0.141, 15.233], [-3.831, 4.352, 15.238], [-0.014, 0.174, 15.282], [0.004, 4.394, 15.251], [-1.982, 1.565, 15.267], [-1.924, 5.801, 15.237], [-5.775, -2.657, 15.276], [-5.823, 1.593, 15.239], [-13.047, 1.607, 17.982], [-7.852, 4.396, 18.272], [-13.01, 7.206, 18.109], [-10.432, 2.989, 18.116], [-7.853, 10.031, 18.198], [-13.008, 4.414, 18.19], [-10.426, 8.624, 18.2], [-7.848, 7.215, 18.16], [-10.39, 5.82, 18.007], [-13.944, 2.985, 20.503], [-8.801, 5.816, 20.527], [-13.916, 0.19, 20.518], [-11.346, 4.41, 20.498], [-8.8, 2.991, 20.554], [-13.943, 5.812, 20.537], [-11.395, 1.6, 20.491], [-8.78, 8.617, 20.546], [-11.362, 7.199, 20.497], [-7.13, 8.616, 22.888], [-9.713, 7.211, 22.888], [-7.13, 5.806, 22.888], [-12.296, 5.806, 22.888], [-9.713, 4.401, 22.888], [-7.13, 2.996, 22.888], [-12.296, 2.996, 22.888], [-9.713, 1.591, 22.888], [-12.296, 0.186, 22.888], [-13.157, 1.591, 25.24], [-7.991, 4.401, 25.24], [-13.157, 7.211, 25.24], [-10.574, 2.996, 25.24], [-7.991, 10.021, 25.24], [-13.157, 4.401, 25.24], [-10.574, 8.616, 25.24], [-7.991, 7.211, 25.24], [-10.574, 5.806, 25.24]]}, "structure_relaxed_by_DFT": {"cell_angstrom": [[0.0, 8.43, 0.0], [-7.749, -4.215, 0.0], [0.0, 0.0, 30.74]], "elements": ["Ti", "Ti", "Ti", "Ti", "O", "O", "O", "O", "O", "O", "O", "O", "Pb", "Pb", "Pb", "Pb", "O", "O", "O", "O", "Ti", "Ti", "Ti", "Ti", "O", "O", "O", "O", "O", "O", "O", "O", "Pb", "Pb", "Pb", "Pb", "O", "O", "O", "O", "Ti", "Ti", "Ti", "Ti", "O", "O", "O", "O", "O", "O", "O", "O", "Pb", "Pb", "Pb", "Pb", "O", "O", "O", "O", "Ag", "Ag", "Ag", "Ag", "Ag", "Ag", "Ag", "Ag", "Ag", "Ag", "Ag", "Ag", "Ag", "Ag", "Ag", "Ag", "Ag", "Ag", "Ag", "Ag", "Ag", "Ag", "Ag", "Ag", "Ag", "Ag", "Ag", "Ag", "Ag", "Ag", "Ag", "Ag", "Ag", "Ag", "Ag", "Ag"], "positions_angstrom": [[-1.937, 1.942, 5.698], [-1.937, 6.157, 5.698], [-5.812, -2.273, 5.698], [-5.812, 1.942, 5.698], [-1.938, 3.693, 5.649], [-1.938, -0.522, 5.649], [-5.812, -0.522, 5.649], [-5.812, 3.693, 5.649], [-3.875, 1.622, 5.5], [-3.875, 5.837, 5.5], [-0.0, 1.622, 5.5], [-0.0, 5.837, 5.5], [-3.874, -0.057, 7.38], [-3.874, 4.158, 7.38], [0.0, 8.373, 7.38], [0.0, 4.158, 7.38], [-1.938, 1.634, 7.504], [-1.938, 5.849, 7.504], [-5.812, -2.581, 7.504], [-5.812, 1.634, 7.504], [-1.937, 1.966, 9.474], [-1.937, 6.181, 9.474], [-5.812, -2.249, 9.474], [-5.812, 1.966, 9.474], [-1.937, 3.73, 9.474], [-1.937, -0.485, 9.474], [-5.812, -0.485, 9.474], [-5.812, 3.73, 9.474], [-3.874, 1.606, 9.474], [-3.874, 5.821, 9.474], [0.0, 1.606, 9.474], [0.0, 5.821, 9.474], [-3.877, 0.038, 11.359], [-3.872, 4.253, 11.359], [0.0, 0.041, 11.361], [0.0, 4.249, 11.361], [-1.932, 1.613, 11.399], [-1.935, 5.824, 11.394], [-5.816, -2.6, 11.402], [-5.814, 1.61, 11.395], [-1.946, 1.971, 13.399], [-1.933, 6.201, 13.388], [-5.804, -2.247, 13.403], [-5.814, 1.988, 13.389], [-1.944, 3.747, 13.398], [-1.93, -0.454, 13.392], [-5.807, -0.472, 13.403], [-5.816, 3.762, 13.396], [-3.881, 1.598, 13.344], [-3.869, 5.814, 13.347], [-7.749, -2.615, 13.38], [-7.747, 1.593, 13.349], [-3.899, 0.141, 15.213], [-3.844, 4.355, 15.211], [-0.006, 0.173, 15.229], [0.002, 4.384, 15.232], [-1.973, 1.576, 15.266], [-1.93, 5.802, 15.245], [-5.781, -2.643, 15.276], [-5.815, 1.586, 15.25], [-13.05, 1.592, 17.987], [-7.845, 4.381, 18.2], [-13.006, 7.192, 18.084], [-10.43, 2.978, 18.09], [-7.848, 10.016, 18.159], [-13.0, 4.4, 18.147], [-10.433, 8.612, 18.154], [-7.845, 7.211, 18.136], [-10.385, 5.806, 18.026], [-13.937, 2.985, 20.441], [-8.791, 5.81, 20.45], [-13.92, 0.188, 20.438], [-11.344, 4.405, 20.431], [-8.796, 2.988, 20.468], [-13.939, 5.809, 20.457], [-11.389, 1.594, 20.424], [-8.783, 8.612, 20.467], [-11.362, 7.196, 20.433], [-7.136, 8.626, 22.773], [-9.718, 7.221, 22.773], [-7.136, 5.816, 22.773], [-12.301, 5.816, 22.773], [-9.718, 4.411, 22.773], [-7.136, 3.006, 22.773], [-12.301, 3.006, 22.773], [-9.718, 1.601, 22.773], [-12.301, 0.196, 22.773], [-13.162, 1.601, 25.126], [-7.996, 4.411, 25.126], [-13.162, 7.221, 25.126], [-10.579, 3.006, 25.126], [-7.996, 10.031, 25.126], [-13.162, 4.411, 25.126], [-10.579, 8.626, 25.126], [-7.996, 7.221, 25.126], [-10.579, 5.816, 25.126]]}, "run_times": ["search of a film's placings with PET-MAD (96 atoms): 50 s on 16 vCPUs (AMD EPYC).", "r²SCAN+rVV10 relaxation of a slab, 5 runs (36 to 96 atoms): 40 to 176 s each on 16 vCPUs (AMD EPYC, Intel Xeon).", "r²SCAN+rVV10 levels of a slab (96 atoms): 74 s on 16 vCPUs (AMD EPYC)."]}